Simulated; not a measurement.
{"series": "Defects between the atoms in monoclinic HfO2, at a charge of −1, as scatterers of heat", "what_changes": "the guest", "about": "These values are gathered from the members' own records, and the series may have further members that aren't given here. A pair of members is compared in the methods that have both. The methods disagree on it if two put it in opposite orders, each by more than any stated margin, and it's otherwise too close to tell if one is within that margin. Signs are counted likewise. A percentage is null where the mean size is within the margin. Agreement between methods doesn't show that they're right.", "quantities": [{"quantity": "the thermal resistivity that 1e20 defects per cm³ add at 300 K, in m K/kW", "methods_and_checks": ["Each value is from VASP's force constants in that method, our T-matrix for one defect, and phono3py's Boltzmann equation, with our own sum over the three lowest branches. HSE06 and PBEsol take part of their force constants from r²SCAN, so the three aren't independent. Scattering by free carriers is left out, and for dopants that give them the measured added resistivity is typically four times r²SCAN's. For other impurities r²SCAN's is typically off by a factor of 1.6, either way. Both missed our pass mark of 1.5. Defects nearly always lower the conductivity, so the tally of signs says little here."], "members": [{"member": "H", "r²SCAN": 10.2, "HSE06": 11.5, "PBEsol": 10.8}, {"member": "F", "r²SCAN": 19.0, "HSE06": 17.3, "PBEsol": 17.5}], "agreement": {"all methods": {"on_each_member's_sign": {"agree": 2, "disagree": 0}, "on_each_pair's_order": {"agree": 1, "disagree": 0}}, "HSE06 against r²SCAN": {"on_each_member's_sign": {"agree": 2, "disagree": 0}, "on_each_pair's_order": {"agree": 1, "disagree": 0}, "mean_difference": -0.2, "mean_absolute_difference_as_percent_of_the_mean_size": 10.3, "mean_absolute_difference_in_changes_between_members_as_percent_of_their_mean_size": 34.1}, "PBEsol against r²SCAN": {"on_each_member's_sign": {"agree": 2, "disagree": 0}, "on_each_pair's_order": {"agree": 1, "disagree": 0}, "mean_difference": -0.45, "mean_absolute_difference_as_percent_of_the_mean_size": 7.2, "mean_absolute_difference_in_changes_between_members_as_percent_of_their_mean_size": 23.9}}}, {"quantity": "the fall in the conductivity, as a mean over directions, at 300 K with 1e20 defects per cm³, in per cent", "methods_and_checks": ["Each value is from VASP's force constants in that method, our T-matrix for one defect, and phono3py's Boltzmann equation, with our own sum over the three lowest branches. HSE06 and PBEsol take part of their force constants from r²SCAN, so the three aren't independent. Scattering by free carriers is left out, and for dopants that give them the measured added resistivity is typically four times r²SCAN's. For other impurities r²SCAN's is typically off by a factor of 1.6, either way. Both missed our pass mark of 1.5. Defects nearly always lower the conductivity, so the tally of signs says little here."], "members": [{"member": "H", "r²SCAN": 11.8, "HSE06": 13.1, "PBEsol": 12.5}, {"member": "F", "r²SCAN": 19.9, "HSE06": 18.4, "PBEsol": 18.8}], "agreement": {"margin": 1.0, "all methods": {"on_each_member's_sign": {"agree": 2, "disagree": 0}, "on_each_pair's_order": {"agree": 1, "disagree": 0}}, "HSE06 against r²SCAN": {"on_each_member's_sign": {"agree": 2, "disagree": 0}, "on_each_pair's_order": {"agree": 1, "disagree": 0}, "mean_difference": -0.1, "mean_absolute_difference_as_percent_of_the_mean_size": 8.8, "mean_absolute_difference_in_changes_between_members_as_percent_of_their_mean_size": 34.6}, "PBEsol against r²SCAN": {"on_each_member's_sign": {"agree": 2, "disagree": 0}, "on_each_pair's_order": {"agree": 1, "disagree": 0}, "mean_difference": -0.2, "mean_absolute_difference_as_percent_of_the_mean_size": 5.7, "mean_absolute_difference_in_changes_between_members_as_percent_of_their_mean_size": 22.2}}}]}